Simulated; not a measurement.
{"series": "Selective deposition: Ta(NtBu)(NMe₂)₃ [(tert-butylimido)tris(dimethylamido)tantalum] on each surface", "what_changes": "the surface", "about": "These values are gathered from the members' own records, and the series may have further members that aren't given here. A pair of members is compared in the methods that have both. The methods disagree on it if two put it in opposite orders, each by more than any stated margin, and it's otherwise too close to tell if one is within that margin. Signs are counted likewise. A percentage is null where the mean size is within the margin. Agreement between methods doesn't show that they're right.", "quantities": [{"quantity": "the whole molecule's adsorption energy, in eV", "methods_and_checks": ["Plane-wave PAW DFT on slabs in the DFT code. Learned potentials proposed the structures, r²SCAN+rVV10 converged them, and any other method is a single point on those. Energies have no zero-point terms. The fastest of the searched reactions is taken for each member, by transition-state theory at 250 °C and 10 Pa, so its sort can change along the series. No rate can exceed the gas's collisions with a site. A star marks what is bound to the surface, and an amorphous face is one small patch, whose sites may not be typical. A product can fall back until its by-product leaves, or until a further step uses it up, which is assumed to take a second. An H atom that splits off an arriving molecule on a metal is assumed not to return. This method's transition states missed our check against measurements: r²SCAN+rVV10 put 18 of 19, mostly of small molecules on silicon and metals, lower against the gas than experiments do, and was off by 0.38 eV on average (76% of their mean size, or 3.7 decades in a rate at 250 °C), and rev-vdW-DF2 by 0.30 eV (59%). A second check judged r²SCAN+rVV10's mean errors by pass marks that we fixed beforehand. Its measurements are mostly of small molecules, and its desorptions mostly of weakly bound ones, near 200 K. The 55 free-energy barriers to desorption from metals were 22% off, mostly too high, which passes, but is no better than guessing one value for all (rev-vdW-DF2 was 30% off, mostly too low, and misses). Without Au and Ag r²SCAN+rVV10's error is 32%, which would miss. The 31 on bare oxides and graphite were 18% off, which passes (rev-vdW-DF2 was 29% off, and misses). The 20 prefactors of desorption were 1.5 decades off, mostly too high, which only just passes, but is no better than guessing one value for all. The 16 free-energy barriers to a first reaction on metals were 26% off, mostly too low, which misses (rev-vdW-DF2 was 26% off, mostly too low, and misses). The 14 free-energy barriers to a layer's decomposition on metals were 51% off, mostly too high, which misses, and is no better than guessing one value for all (rev-vdW-DF2 was 50% off, and misses). The worst was four times too high, in a perfect layer that left its fragments no free site, and 3 more layers gave no value. The 10 chances that a precursor reacts at a collision were 4.2 decades off, too high in 8, which misses, and is no better than guessing one value for all (rev-vdW-DF2 was 4.0 decades off, too high in 8, and misses). About half of those references are our estimates from the dose that saturates a face, whereas the calculation is for its best site. The 12 chances that H₂ or CH₄ reacts at a collision with a metal were 1.6 decades off, too high in 12, which passes (rev-vdW-DF2 was 1.0 decades off, too high in 10, and passes). The 43 full layers' densities were 27% off, which misses. On metals the outcome was right for 42 of 43 molecules that react on heating, and 18 of 27 that leave whole, which misses. Another 5 of its slowest cases hadn't ended. No rate was checked for a precursor of Mo, Ru or Hf, on a native oxide, or for any precursor on a layer. These are calculated steps on ideal slabs, and no forecast of whether or where a film grows, even where the methods agree. A rule that we built on such steps called 22 of 50 published cases of selective deposition rightly (44%), where always saying “no selectivity” gets 25."], "members": [{"member": "amorphous SiO₂ with 4.1 OH per nm²", "r²SCAN+rVV10": -1.41, "rev-vdW-DF2": -1.31, "optB88-vdW": -1.71, "HSE06-D3(BJ)": -1.52, "ωB97M-V": -1.38}, {"member": "amorphous Si₃N₄ with 4.3 NH₂ and 4.3 NH per nm²", "note": "The bound molecule comes within 2.7 Å of its periodic image, so its energy includes that contact.", "r²SCAN+rVV10": -1.15, "rev-vdW-DF2": -0.98, "optB88-vdW": -1.35, "HSE06-D3(BJ)": -1.29, "ωB97M-V": -1.27}, {"member": "bare Cu(111)", "note": "Its cell is the wider one.", "r²SCAN+rVV10": -2.03, "rev-vdW-DF2": -1.4, "optB88-vdW": -1.61}, {"member": "bare Mo(110)", "r²SCAN+rVV10": -4.12, "rev-vdW-DF2": -3.64, "optB88-vdW": -3.7}, {"member": "bare Ru(0001)", "note": "The bound molecule comes within 2.7 Å of its periodic image, so its energy includes that contact.", "r²SCAN+rVV10": -4.02, "rev-vdW-DF2": -3.28, "optB88-vdW": -3.32}, {"member": "bare W(110)", "r²SCAN+rVV10": -4.6, "rev-vdW-DF2": -3.99, "optB88-vdW": -4.01}, {"member": "methylated amorphous SiO₂ (a model of SiOCH), with 2.8 Si–CH₃ and 1.4 OH per nm²", "r²SCAN+rVV10": -1.1, "rev-vdW-DF2": -0.9, "optB88-vdW": -1.28, "HSE06-D3(BJ)": -1.15, "ωB97M-V": -1.24}], "agreement": {"margin": 0.03, "all methods": {"on_each_member's_sign": {"agree": 7, "disagree": 0}, "on_each_pair's_order": {"agree": 19, "disagree": 1, "too_close_to_tell": 1}}, "rev-vdW-DF2 against r²SCAN+rVV10": {"on_each_member's_sign": {"agree": 7, "disagree": 0}, "on_each_pair's_order": {"agree": 21, "disagree": 0}, "mean_difference": 0.419, "mean_absolute_difference_as_percent_of_the_mean_size": 15.9, "mean_absolute_difference_in_changes_between_members_as_percent_of_their_mean_size": 17.1}, "optB88-vdW against r²SCAN+rVV10": {"on_each_member's_sign": {"agree": 7, "disagree": 0}, "on_each_pair's_order": {"agree": 20, "disagree": 1}, "mean_difference": 0.207, "mean_absolute_difference_as_percent_of_the_mean_size": 15.2, "mean_absolute_difference_in_changes_between_members_as_percent_of_their_mean_size": 27.2}, "HSE06-D3(BJ) against r²SCAN+rVV10": {"on_each_member's_sign": {"agree": 3, "disagree": 0}, "on_each_pair's_order": {"agree": 3, "disagree": 0}, "mean_difference": -0.1, "mean_absolute_difference_as_percent_of_the_mean_size": 8.2, "mean_absolute_difference_in_changes_between_members_as_percent_of_their_mean_size": 29.0}, "ωB97M-V against r²SCAN+rVV10": {"on_each_member's_sign": {"agree": 3, "disagree": 0}, "on_each_pair's_order": {"agree": 2, "disagree": 0, "too_close_to_tell": 1}, "mean_difference": -0.0767, "mean_absolute_difference_as_percent_of_the_mean_size": 7.9, "mean_absolute_difference_in_changes_between_members_as_percent_of_their_mean_size": 54.8}}}, {"quantity": "the energy of the fastest reaction's top, from the reactants, in eV", "methods_and_checks": ["Plane-wave PAW DFT on slabs in the DFT code. Learned potentials proposed the structures, r²SCAN+rVV10 converged them, and any other method is a single point on those. Energies have no zero-point terms. The fastest of the searched reactions is taken for each member, by transition-state theory at 250 °C and 10 Pa, so its sort can change along the series. No rate can exceed the gas's collisions with a site. A star marks what is bound to the surface, and an amorphous face is one small patch, whose sites may not be typical. A product can fall back until its by-product leaves, or until a further step uses it up, which is assumed to take a second. An H atom that splits off an arriving molecule on a metal is assumed not to return. This method's transition states missed our check against measurements: r²SCAN+rVV10 put 18 of 19, mostly of small molecules on silicon and metals, lower against the gas than experiments do, and was off by 0.38 eV on average (76% of their mean size, or 3.7 decades in a rate at 250 °C), and rev-vdW-DF2 by 0.30 eV (59%). A second check judged r²SCAN+rVV10's mean errors by pass marks that we fixed beforehand. Its measurements are mostly of small molecules, and its desorptions mostly of weakly bound ones, near 200 K. The 55 free-energy barriers to desorption from metals were 22% off, mostly too high, which passes, but is no better than guessing one value for all (rev-vdW-DF2 was 30% off, mostly too low, and misses). Without Au and Ag r²SCAN+rVV10's error is 32%, which would miss. The 31 on bare oxides and graphite were 18% off, which passes (rev-vdW-DF2 was 29% off, and misses). The 20 prefactors of desorption were 1.5 decades off, mostly too high, which only just passes, but is no better than guessing one value for all. The 16 free-energy barriers to a first reaction on metals were 26% off, mostly too low, which misses (rev-vdW-DF2 was 26% off, mostly too low, and misses). The 14 free-energy barriers to a layer's decomposition on metals were 51% off, mostly too high, which misses, and is no better than guessing one value for all (rev-vdW-DF2 was 50% off, and misses). The worst was four times too high, in a perfect layer that left its fragments no free site, and 3 more layers gave no value. The 10 chances that a precursor reacts at a collision were 4.2 decades off, too high in 8, which misses, and is no better than guessing one value for all (rev-vdW-DF2 was 4.0 decades off, too high in 8, and misses). About half of those references are our estimates from the dose that saturates a face, whereas the calculation is for its best site. The 12 chances that H₂ or CH₄ reacts at a collision with a metal were 1.6 decades off, too high in 12, which passes (rev-vdW-DF2 was 1.0 decades off, too high in 10, and passes). The 43 full layers' densities were 27% off, which misses. On metals the outcome was right for 42 of 43 molecules that react on heating, and 18 of 27 that leave whole, which misses. Another 5 of its slowest cases hadn't ended. No rate was checked for a precursor of Mo, Ru or Hf, on a native oxide, or for any precursor on a layer. These are calculated steps on ideal slabs, and no forecast of whether or where a film grows, even where the methods agree. A rule that we built on such steps called 22 of 50 published cases of selective deposition rightly (44%), where always saying “no selectivity” gets 25."], "members": [{"member": "amorphous SiO₂ with 4.1 OH per nm²", "note": "O–H* + Ta(NtBu)(NMe₂)₃ → O–Ta(NtBu)(NMe₂)₂* + HNMe₂. Another proposed path, which might be lower, came to nothing in DFT. Its saddle is very loose, or another motion's.", "r²SCAN+rVV10": -1.24, "rev-vdW-DF2": -1.2, "optB88-vdW": -1.59, "HSE06-D3(BJ)": -1.39, "ωB97M-V": -1.25}, {"member": "amorphous Si₃N₄ with 4.3 NH₂ and 4.3 NH per nm²", "note": "N–H* + Ta(NtBu)(NMe₂)₃ → N–Ta(NtBu)(NMe₂)₂* + HNMe₂. The bound molecule comes within 2.7 Å of its periodic image, so its energy includes that contact.", "r²SCAN+rVV10": -0.6, "rev-vdW-DF2": -0.41, "optB88-vdW": -0.78, "HSE06-D3(BJ)": -0.72, "ωB97M-V": -0.65}, {"member": "bare Cu(111)", "note": "Ta(NtBu)(NMe₂)₃ → C₁₀H₂₆N₄Ta* + H*, by C–H scission. Its cell is the wider one.", "r²SCAN+rVV10": -1.01, "rev-vdW-DF2": -0.44, "optB88-vdW": -0.61}, {"member": "bare Mo(110)", "note": "Ta(NtBu)(NMe₂)₃ → C₁₀H₂₆N₄Ta* + H*, by C–H scission.", "r²SCAN+rVV10": -3.5, "rev-vdW-DF2": -2.97, "optB88-vdW": -2.85}, {"member": "bare Ru(0001)", "note": "Ta(NtBu)(NMe₂)₃ → C₁₀H₂₆N₄Ta* + H*, by C–H scission. The bound molecule comes within 2.7 Å of its periodic image, so its energy includes that contact.", "r²SCAN+rVV10": -3.59, "rev-vdW-DF2": -2.78, "optB88-vdW": -2.67}, {"member": "bare W(110)", "note": "Ta(NtBu)(NMe₂)₃ → C₁₀H₂₆N₄Ta* + H*, by C–H scission.", "r²SCAN+rVV10": -4.03, "rev-vdW-DF2": -3.38, "optB88-vdW": -3.26}, {"member": "methylated amorphous SiO₂ (a model of SiOCH), with 2.8 Si–CH₃ and 1.4 OH per nm²", "note": "O–H* + Ta(NtBu)(NMe₂)₃ → O–Ta(NtBu)(NMe₂)₂* + HNMe₂. A path with no barrier was found."}], "agreement": {"margin": 0.03, "all methods": {"on_each_member's_sign": {"agree": 6, "disagree": 0}, "on_each_pair's_order": {"agree": 13, "disagree": 2}}, "rev-vdW-DF2 against r²SCAN+rVV10": {"on_each_member's_sign": {"agree": 6, "disagree": 0}, "on_each_pair's_order": {"agree": 13, "disagree": 1, "too_close_to_tell": 1}, "mean_difference": 0.465, "mean_absolute_difference_as_percent_of_the_mean_size": 20.0, "mean_absolute_difference_in_changes_between_members_as_percent_of_their_mean_size": 19.4}, "optB88-vdW against r²SCAN+rVV10": {"on_each_member's_sign": {"agree": 6, "disagree": 0}, "on_each_pair's_order": {"agree": 13, "disagree": 2}, "mean_difference": 0.368, "mean_absolute_difference_as_percent_of_the_mean_size": 23.4, "mean_absolute_difference_in_changes_between_members_as_percent_of_their_mean_size": 34.8}, "HSE06-D3(BJ) against r²SCAN+rVV10": {"on_each_member's_sign": {"agree": 2, "disagree": 0}, "on_each_pair's_order": {"agree": 1, "disagree": 0}, "mean_difference": -0.135, "mean_absolute_difference_as_percent_of_the_mean_size": 14.7, "mean_absolute_difference_in_changes_between_members_as_percent_of_their_mean_size": 4.7}, "ωB97M-V against r²SCAN+rVV10": {"on_each_member's_sign": {"agree": 2, "disagree": 0}, "on_each_pair's_order": {"agree": 1, "disagree": 0}, "mean_difference": -0.03, "mean_absolute_difference_as_percent_of_the_mean_size": 3.3, "mean_absolute_difference_in_changes_between_members_as_percent_of_their_mean_size": 6.3}}}, {"quantity": "the fastest reaction's barrier from the bound molecule, in eV", "methods_and_checks": ["Plane-wave PAW DFT on slabs in the DFT code. Learned potentials proposed the structures, r²SCAN+rVV10 converged them, and any other method is a single point on those. Energies have no zero-point terms. The fastest of the searched reactions is taken for each member, by transition-state theory at 250 °C and 10 Pa, so its sort can change along the series. No rate can exceed the gas's collisions with a site. A star marks what is bound to the surface, and an amorphous face is one small patch, whose sites may not be typical. A product can fall back until its by-product leaves, or until a further step uses it up, which is assumed to take a second. An H atom that splits off an arriving molecule on a metal is assumed not to return. This method's transition states missed our check against measurements: r²SCAN+rVV10 put 18 of 19, mostly of small molecules on silicon and metals, lower against the gas than experiments do, and was off by 0.38 eV on average (76% of their mean size, or 3.7 decades in a rate at 250 °C), and rev-vdW-DF2 by 0.30 eV (59%). A second check judged r²SCAN+rVV10's mean errors by pass marks that we fixed beforehand. Its measurements are mostly of small molecules, and its desorptions mostly of weakly bound ones, near 200 K. The 55 free-energy barriers to desorption from metals were 22% off, mostly too high, which passes, but is no better than guessing one value for all (rev-vdW-DF2 was 30% off, mostly too low, and misses). Without Au and Ag r²SCAN+rVV10's error is 32%, which would miss. The 31 on bare oxides and graphite were 18% off, which passes (rev-vdW-DF2 was 29% off, and misses). The 20 prefactors of desorption were 1.5 decades off, mostly too high, which only just passes, but is no better than guessing one value for all. The 16 free-energy barriers to a first reaction on metals were 26% off, mostly too low, which misses (rev-vdW-DF2 was 26% off, mostly too low, and misses). The 14 free-energy barriers to a layer's decomposition on metals were 51% off, mostly too high, which misses, and is no better than guessing one value for all (rev-vdW-DF2 was 50% off, and misses). The worst was four times too high, in a perfect layer that left its fragments no free site, and 3 more layers gave no value. The 10 chances that a precursor reacts at a collision were 4.2 decades off, too high in 8, which misses, and is no better than guessing one value for all (rev-vdW-DF2 was 4.0 decades off, too high in 8, and misses). About half of those references are our estimates from the dose that saturates a face, whereas the calculation is for its best site. The 12 chances that H₂ or CH₄ reacts at a collision with a metal were 1.6 decades off, too high in 12, which passes (rev-vdW-DF2 was 1.0 decades off, too high in 10, and passes). The 43 full layers' densities were 27% off, which misses. On metals the outcome was right for 42 of 43 molecules that react on heating, and 18 of 27 that leave whole, which misses. Another 5 of its slowest cases hadn't ended. No rate was checked for a precursor of Mo, Ru or Hf, on a native oxide, or for any precursor on a layer. These are calculated steps on ideal slabs, and no forecast of whether or where a film grows, even where the methods agree. A rule that we built on such steps called 22 of 50 published cases of selective deposition rightly (44%), where always saying “no selectivity” gets 25."], "members": [{"member": "amorphous SiO₂ with 4.1 OH per nm²", "note": "O–H* + Ta(NtBu)(NMe₂)₃ → O–Ta(NtBu)(NMe₂)₂* + HNMe₂. Another proposed path, which might be lower, came to nothing in DFT. Its saddle is very loose, or another motion's.", "r²SCAN+rVV10": 0.16, "rev-vdW-DF2": 0.11, "optB88-vdW": 0.12, "HSE06-D3(BJ)": 0.13, "ωB97M-V": 0.13}, {"member": "amorphous Si₃N₄ with 4.3 NH₂ and 4.3 NH per nm²", "note": "N–H* + Ta(NtBu)(NMe₂)₃ → N–Ta(NtBu)(NMe₂)₂* + HNMe₂. The bound molecule comes within 2.7 Å of its periodic image, so its energy includes that contact.", "r²SCAN+rVV10": 0.55, "rev-vdW-DF2": 0.57, "optB88-vdW": 0.57, "HSE06-D3(BJ)": 0.57, "ωB97M-V": 0.62}, {"member": "bare Cu(111)", "note": "Ta(NtBu)(NMe₂)₃ → C₁₀H₂₆N₄Ta* + H*, by C–H scission. Its cell is the wider one.", "r²SCAN+rVV10": 1.02, "rev-vdW-DF2": 0.96, "optB88-vdW": 1.01}, {"member": "bare Mo(110)", "note": "Ta(NtBu)(NMe₂)₃ → C₁₀H₂₆N₄Ta* + H*, by C–H scission.", "r²SCAN+rVV10": 0.62, "rev-vdW-DF2": 0.66, "optB88-vdW": 0.85}, {"member": "bare Ru(0001)", "note": "Ta(NtBu)(NMe₂)₃ → C₁₀H₂₆N₄Ta* + H*, by C–H scission. The bound molecule comes within 2.7 Å of its periodic image, so its energy includes that contact.", "r²SCAN+rVV10": 0.43, "rev-vdW-DF2": 0.5, "optB88-vdW": 0.66}, {"member": "bare W(110)", "note": "Ta(NtBu)(NMe₂)₃ → C₁₀H₂₆N₄Ta* + H*, by C–H scission.", "r²SCAN+rVV10": 0.57, "rev-vdW-DF2": 0.61, "optB88-vdW": 0.74}], "agreement": {"margin": 0.03, "all methods": {"on_each_member's_sign": {"agree": 6, "disagree": 0}, "on_each_pair's_order": {"agree": 13, "disagree": 1, "too_close_to_tell": 1}}, "rev-vdW-DF2 against r²SCAN+rVV10": {"on_each_member's_sign": {"agree": 6, "disagree": 0}, "on_each_pair's_order": {"agree": 14, "disagree": 0, "too_close_to_tell": 1}, "mean_difference": 0.01, "mean_absolute_difference_as_percent_of_the_mean_size": 8.4, "mean_absolute_difference_in_changes_between_members_as_percent_of_their_mean_size": 19.2}, "optB88-vdW against r²SCAN+rVV10": {"on_each_member's_sign": {"agree": 6, "disagree": 0}, "on_each_pair's_order": {"agree": 13, "disagree": 1, "too_close_to_tell": 1}, "mean_difference": 0.1, "mean_absolute_difference_as_percent_of_the_mean_size": 20.9, "mean_absolute_difference_in_changes_between_members_as_percent_of_their_mean_size": 45.4}, "HSE06-D3(BJ) against r²SCAN+rVV10": {"on_each_member's_sign": {"agree": 2, "disagree": 0}, "on_each_pair's_order": {"agree": 1, "disagree": 0}, "mean_difference": -0.005, "mean_absolute_difference_as_percent_of_the_mean_size": 7.0, "mean_absolute_difference_in_changes_between_members_as_percent_of_their_mean_size": 12.8}, "ωB97M-V against r²SCAN+rVV10": {"on_each_member's_sign": {"agree": 2, "disagree": 0}, "on_each_pair's_order": {"agree": 1, "disagree": 0}, "mean_difference": 0.02, "mean_absolute_difference_as_percent_of_the_mean_size": 14.1, "mean_absolute_difference_in_changes_between_members_as_percent_of_their_mean_size": 25.6}}}, {"quantity": "the fastest reaction's effective free-energy barrier G at 250 °C and 10 Pa, in eV, such that its rate for a site is (kT/h) exp(−G/kT)", "methods_and_checks": ["Plane-wave PAW DFT on slabs in the DFT code. Learned potentials proposed the structures, r²SCAN+rVV10 converged them, and any other method is a single point on those. Energies have no zero-point terms. The fastest of the searched reactions is taken for each member, by transition-state theory at 250 °C and 10 Pa, so its sort can change along the series. No rate can exceed the gas's collisions with a site. A star marks what is bound to the surface, and an amorphous face is one small patch, whose sites may not be typical. A product can fall back until its by-product leaves, or until a further step uses it up, which is assumed to take a second. An H atom that splits off an arriving molecule on a metal is assumed not to return. This method's transition states missed our check against measurements: r²SCAN+rVV10 put 18 of 19, mostly of small molecules on silicon and metals, lower against the gas than experiments do, and was off by 0.38 eV on average (76% of their mean size, or 3.7 decades in a rate at 250 °C), and rev-vdW-DF2 by 0.30 eV (59%). A second check judged r²SCAN+rVV10's mean errors by pass marks that we fixed beforehand. Its measurements are mostly of small molecules, and its desorptions mostly of weakly bound ones, near 200 K. The 55 free-energy barriers to desorption from metals were 22% off, mostly too high, which passes, but is no better than guessing one value for all (rev-vdW-DF2 was 30% off, mostly too low, and misses). Without Au and Ag r²SCAN+rVV10's error is 32%, which would miss. The 31 on bare oxides and graphite were 18% off, which passes (rev-vdW-DF2 was 29% off, and misses). The 20 prefactors of desorption were 1.5 decades off, mostly too high, which only just passes, but is no better than guessing one value for all. The 16 free-energy barriers to a first reaction on metals were 26% off, mostly too low, which misses (rev-vdW-DF2 was 26% off, mostly too low, and misses). The 14 free-energy barriers to a layer's decomposition on metals were 51% off, mostly too high, which misses, and is no better than guessing one value for all (rev-vdW-DF2 was 50% off, and misses). The worst was four times too high, in a perfect layer that left its fragments no free site, and 3 more layers gave no value. The 10 chances that a precursor reacts at a collision were 4.2 decades off, too high in 8, which misses, and is no better than guessing one value for all (rev-vdW-DF2 was 4.0 decades off, too high in 8, and misses). About half of those references are our estimates from the dose that saturates a face, whereas the calculation is for its best site. The 12 chances that H₂ or CH₄ reacts at a collision with a metal were 1.6 decades off, too high in 12, which passes (rev-vdW-DF2 was 1.0 decades off, too high in 10, and passes). The 43 full layers' densities were 27% off, which misses. On metals the outcome was right for 42 of 43 molecules that react on heating, and 18 of 27 that leave whole, which misses. Another 5 of its slowest cases hadn't ended. No rate was checked for a precursor of Mo, Ru or Hf, on a native oxide, or for any precursor on a layer. These are calculated steps on ideal slabs, and no forecast of whether or where a film grows, even where the methods agree. A rule that we built on such steps called 22 of 50 published cases of selective deposition rightly (44%), where always saying “no selectivity” gets 25."], "members": [{"member": "amorphous SiO₂ with 4.1 OH per nm²", "note": "O–H* + Ta(NtBu)(NMe₂)₃ → O–Ta(NtBu)(NMe₂)₂* + HNMe₂. Another proposed path, which might be lower, came to nothing in DFT. Its saddle is very loose, or another motion's. In r²SCAN+rVV10 that rate is 10^4.1 s⁻¹.", "r²SCAN+rVV10": 0.93, "rev-vdW-DF2": 0.93, "optB88-vdW": 0.93, "HSE06-D3(BJ)": 0.93, "ωB97M-V": 0.93}, {"member": "amorphous Si₃N₄ with 4.3 NH₂ and 4.3 NH per nm²", "note": "N–H* + Ta(NtBu)(NMe₂)₃ → N–Ta(NtBu)(NMe₂)₂* + HNMe₂. In r²SCAN+rVV10 that rate is 10^1.6 s⁻¹. The bound molecule comes within 2.7 Å of its periodic image, so its energy includes that contact.", "r²SCAN+rVV10": 1.19, "rev-vdW-DF2": 1.38, "optB88-vdW": 1.01, "HSE06-D3(BJ)": 1.07, "ωB97M-V": 1.14}, {"member": "bare Cu(111)", "note": "Ta(NtBu)(NMe₂)₃ → C₁₀H₂₆N₄Ta* + H*, by C–H scission. In r²SCAN+rVV10 that rate is 10^4.1 s⁻¹. By r²SCAN+rVV10 at 250 °C its H could return within a second, so its rate holds only if that H is carried off. Its cell is the wider one.", "r²SCAN+rVV10": 0.93, "rev-vdW-DF2": 1.32, "optB88-vdW": 1.16}, {"member": "bare Mo(110)", "note": "Ta(NtBu)(NMe₂)₃ → C₁₀H₂₆N₄Ta* + H*, by C–H scission. In r²SCAN+rVV10 that rate is 10^4.1 s⁻¹. Even unreacted, the molecule stays bound for over a second.", "r²SCAN+rVV10": 0.93, "rev-vdW-DF2": 0.93, "optB88-vdW": 0.93}, {"member": "bare Ru(0001)", "note": "Ta(NtBu)(NMe₂)₃ → C₁₀H₂₆N₄Ta* + H*, by C–H scission. In r²SCAN+rVV10 that rate is 10^4.1 s⁻¹. Even unreacted, the molecule stays bound for over a second. The bound molecule comes within 2.7 Å of its periodic image, so its energy includes that contact.", "r²SCAN+rVV10": 0.93, "rev-vdW-DF2": 0.93, "optB88-vdW": 0.93}, {"member": "bare W(110)", "note": "Ta(NtBu)(NMe₂)₃ → C₁₀H₂₆N₄Ta* + H*, by C–H scission. In r²SCAN+rVV10 that rate is 10^4.1 s⁻¹. Even unreacted, the molecule stays bound for over a second.", "r²SCAN+rVV10": 0.93, "rev-vdW-DF2": 0.93, "optB88-vdW": 0.93}, {"member": "methylated amorphous SiO₂ (a model of SiOCH), with 2.8 Si–CH₃ and 1.4 OH per nm²", "note": "O–H* + Ta(NtBu)(NMe₂)₃ → O–Ta(NtBu)(NMe₂)₂* + HNMe₂. A path with no barrier was found. In r²SCAN+rVV10 that rate is 10^4.1 s⁻¹.", "r²SCAN+rVV10": 0.93, "rev-vdW-DF2": 0.93, "optB88-vdW": 0.93, "HSE06-D3(BJ)": 0.93, "ωB97M-V": 0.93}], "agreement": {"margin": 0.05, "all methods": {"on_each_member's_sign": {"agree": 7, "disagree": 0}, "on_each_pair's_order": {"agree": 5, "disagree": 1, "too_close_to_tell": 15}}, "rev-vdW-DF2 against r²SCAN+rVV10": {"on_each_member's_sign": {"agree": 7, "disagree": 0}, "on_each_pair's_order": {"agree": 6, "disagree": 0, "too_close_to_tell": 15}, "mean_difference": 0.0829, "mean_absolute_difference_as_percent_of_the_mean_size": 8.6, "mean_absolute_difference_in_changes_between_members_as_percent_of_their_mean_size": 198.7}, "optB88-vdW against r²SCAN+rVV10": {"on_each_member's_sign": {"agree": 7, "disagree": 0}, "on_each_pair's_order": {"agree": 5, "disagree": 1, "too_close_to_tell": 15}, "mean_difference": 0.00714, "mean_absolute_difference_as_percent_of_the_mean_size": 6.1, "mean_absolute_difference_in_changes_between_members_as_percent_of_their_mean_size": 157.7}, "HSE06-D3(BJ) against r²SCAN+rVV10": {"on_each_member's_sign": {"agree": 3, "disagree": 0}, "on_each_pair's_order": {"agree": 2, "disagree": 0, "too_close_to_tell": 1}, "mean_difference": -0.04, "mean_absolute_difference_as_percent_of_the_mean_size": 3.9, "mean_absolute_difference_in_changes_between_members_as_percent_of_their_mean_size": 46.2}, "ωB97M-V against r²SCAN+rVV10": {"on_each_member's_sign": {"agree": 3, "disagree": 0}, "on_each_pair's_order": {"agree": 2, "disagree": 0, "too_close_to_tell": 1}, "mean_difference": -0.0167, "mean_absolute_difference_as_percent_of_the_mean_size": 1.6, "mean_absolute_difference_in_changes_between_members_as_percent_of_their_mean_size": 19.2}}}]}